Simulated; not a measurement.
{"formula": "CaMn3O6", "space_group": "P2_1/c", "property": "effective masses", "method": {"name": "r²SCAN+U without spin–orbit coupling or phonons, as the bare bands' conductivity masses, averaged over each edge's carriers at 300 K", "program": "The DFT code and BoltzTraP2 26.3.1"}, "notes": ["A carrier's mass is the harmonic mean over directions.", "The distance to the next band is the least at one k-point, among the states within 0.1 eV of the edge.", "The moments are held in their order, which a real crystal may have lost at 300 K. Another order, even of nearly the same energy, can halve or double a heavy mass.", "Values are capped at 50 mₑ. A heavier mass is only rough, and the interpolation's noise can make it far too light.", "The calculated cell is nearly 6 copies of a smaller one. That folds the bands, so the next band can be the same one, brought from another wavevector.", "These masses can depend strongly on the U, and with the same U two codes differed by a quarter in one of our tests. Real carriers in such a crystal may hop as small polarons, which are left out.", "The remaining notes are on the crystal's structure and ground state.", "In our tests on oxides, the gap in r²SCAN with a U missed measured ones by 0.5 eV on average, and was about as often too wide as too narrow.", "r²SCAN+U can choose the wrong magnetic order, or give one to a crystal that really has none."], "caution": "Some of these results are doubtful; see the notes after them.", "values": {"electron_mass_mₑ": 27, "electron_masses_by_direction_mₑ": {"along c": 14, "along b": 27, "normal to the bc plane": "over 50"}, "electron_density_of_states_mass_mₑ": 10, "effective_density_of_conduction_states_at_300_K_per_cm3": 8.4e+20, "distance_to_the_next_conduction_band_of_its_spin_eV": 0.0, "hole_mass_mₑ": 21, "hole_masses_by_direction_mₑ": {"along c": 12, "along b": 22, "normal to the bc plane": "over 50"}, "hole_density_of_states_mass_mₑ": 7.6, "effective_density_of_valence_states_at_300_K_per_cm3": 5.3e+20, "distance_to_the_next_valence_band_of_its_spin_eV": 0.0}, "structure": {"cell": {"a": 8.514, "b": 11.345, "c": 10.715, "beta": 122.59}, "sites": [["Ca", "4e", 0.0531, 0.1665, 0.2457], ["Ca", "4e", 0.4433, 0.1654, 0.2439], ["Mn", "4e", 0.0306, 0.0941, 0.9197], ["Mn", "4e", 0.0416, 0.6164, 0.9413], ["Mn", "4e", 0.294, 0.1057, 0.568], ["Mn", "4e", 0.3082, 0.5954, 0.5846], ["Mn", "4e", 0.3685, 0.6175, 0.9263], ["Mn", "4e", 0.3602, 0.0966, 0.9089], ["O", "4e", 0.0381, 0.0807, 0.4274], ["O", "4e", 0.1024, 0.645, 0.7873], ["O", "4e", 0.0994, 0.692, 0.5266], ["O", "4e", 0.1609, 0.0251, 0.1171], ["O", "4e", 0.1733, 0.5216, 0.3907], ["O", "4e", 0.2101, 0.1686, 0.6912], ["O", "4e", 0.2276, 0.196, 0.9682], ["O", "4e", 0.2992, 0.5827, 0.0645], ["O", "4e", 0.3701, 0.0913, 0.4249], ["O", "4e", 0.4316, 0.7012, 0.538], ["O", "4e", 0.4461, 0.649, 0.7903], ["O", "4e", 0.4991, 0.5101, 0.3695]], "relaxed_in": "r²SCAN+U (U = 1.7 eV on Mn)", "starting_structure": "a measured one from the Crystallography Open Database"}, "ground_state": {"method": "r²SCAN+U", "program": "dft", "energy_above_hull_meV_per_atom": 5, "magnetic_order": "antiferromagnetic"}, "notes_on_the_results": {"notes": ["Electrons: 13.7 mₑ along c, 27.1 along b and 840 normal to the bc plane, with a harmonic mean of 27.0. Their density-of-states mass, with all bands and valleys, is 10.4 mₑ. At the edge's own wavevector, the next band of its spin lies 0.02 eV higher. Among the states within 0.1 eV of the edge, that vertical distance falls to zero.", "Holes: 11.7 mₑ along c, 21.8 along b and 91 normal to the bc plane, with a harmonic mean of 21.0. Their density-of-states mass, with all bands and valleys, is 7.64 mₑ. At the edge's own wavevector, the next band of its spin lies 0.06 eV lower. Among the states within 0.1 eV of the edge, that vertical distance falls to zero."], "on_the_method": {"known_error": "We have no test on magnets or on bands as narrow as its electrons' and holes', whose masses depend strongly on the functional and the U, and whose real carriers often hop as small polarons."}}, "run_times": {"this_property": ["r²SCAN+U single point with band energies, 10 runs (160 atoms, 24 k-points, spin-polarised): from 3.8 min (bands at 14 k-points) to 20 min (bands at 80 k-points) on 16 vCPUs (AMD EPYC), summing to 2.3 h.", "BoltzTraP2, band interpolation and Boltzmann transport (160 atoms, 30 bands, 47 irreducible k-points): 3 s on 4 vCPUs (Intel Xeon).", "Together these used 37 vCPU-hours."]}}